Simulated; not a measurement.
{"formula": "Cs2ReBr5F", "space_group": "I4mm", "property": "Bader charges", "method": {"name": "r²SCAN+rVV10, with Bader's analysis of the density", "program": "our DFT code", "known_error": "In our tests on over 100 crystals, our DFT code's and VASP's mean charges of an element differed by 0.01 e in the median, and by about 0.3 e at most, in perchlorates, where our DFT code's match a calculation with all the electrons."}, "notes": ["A Bader charge is not an oxidation state: in a salt it's usually smaller, and in an alloy it also counts how the atoms share the space.", "Our own script averages the atoms' charges, and gives any maximum of the density on a bond between two like atoms of a non-metal or metalloid to those atoms.", "The values leave out spin–orbit coupling.", "The remaining notes are on the crystal's structure and ground state.", "Without a U, the gap in r²SCAN+rVV10 of a compound with moments on an open d shell can be several times too narrow.", "The magnetic orders were compared without spin–orbit coupling, which is strong on Re, and can change which is lowest.", "r²SCAN+rVV10 can choose the wrong magnetic order, or give one to a crystal that really has none."], "values": {"mean_charges_e": {"Cs": 0.86, "Re": 1.68, "Br": -0.54, "F": -0.69}, "mean_basin_volumes_Å3": {"Cs": 37.6, "Re": 14.3, "Br": 35.8, "F": 19.1}}, "structure": {"cell": {"a": 7.436, "c": 10.583}, "sites": [["Cs", "4b", 0, 0.5, 0], ["Re", "2a", 0, 0, 0.2474], ["Br", "2a", 0, 0, 0.0095], ["Br", "8c", 0.2399, 0.2399, 0.2512], ["F", "2a", 0, 0, 0.4314]], "relaxed_in": "r²SCAN+rVV10", "starting_structure": "a calculated one from the Alexandria database"}, "ground_state": {"method": "r²SCAN+rVV10", "program": "our DFT code", "energy_above_hull_meV_per_atom": 32, "magnetic_order": "antiferromagnetic"}, "run_times": {"this_property": ["Our DFT code, r²SCAN+rVV10 single point with Bader charges (18 atoms, 64 k-points, spin-polarised): 47 s on 16 vCPUs (Intel Xeon)."]}}